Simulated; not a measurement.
{"formula": "BaYCuTe2Se", "space_group": "Cmcm", "property": "point defect", "of": {"defect": "Y vacancy"}, "method": {"name": "HSE06 supercell at one k-point, with the atoms held where r²SCAN+rVV10 left them after a search in PBEsol, and corrected for its size", "program": "VASP 6.6.1, with our DFT code for the band gap and the permittivities, and pydefect 0.10.1 for the correction"}, "notes": ["Charges from +1 to −3 were calculated, in a supercell of 48 atoms whose images lie 9.8 Å apart. There, at one mean-value k-point, away from Γ, VASP relaxed 32 defect structures with PBEsol, and then, with r²SCAN+rVV10, the best at each charge that the defect held. A relaxation stops, often at its first step in the second functional, once it is predicted to gain under 4 meV more in the first or 8 meV in the second, and that gain is counted. One that runs out of steps may have up to 50 meV left. The size correction (after Kumagai and Oba) uses a static permittivity of 13.5 to 15.3 by axis.", "At a charge of −1 or above, the vacancy's holes can bond the anions around it in many ways. So further starting structures brought those anions together, or moved one towards the empty site. The most promising new structures, if any, were also relaxed in r²SCAN+rVV10, and count where it finds them clearly lower. A still lower one isn't ruled out.", "The remaining notes are on the crystal's structure and ground state.", "r²SCAN+rVV10 puts Cu's and Ag's filled d levels too high, so such a compound's gap is typically 0.6 to 1.1 eV too narrow, and can close.", "With spin–orbit coupling a gap in r²SCAN+rVV10 is usually too narrow, so it needn't be nearer the real one than the gap without."], "caution": "Some of these results are doubtful; see the notes after them.", "values": {"host_band_gap_eV": 1.27}, "structure": {"cell": {"a": 4.327, "b": 14.663, "c": 10.849}, "sites": [["Ba", "4c", 0, 0.2693, 0.25], ["Y", "4a", 0, 0, 0], ["Cu", "4c", 0, 0.5293, 0.25], ["Te", "8f", 0, 0.3595, 0.5609], ["Se", "4c", 0, 0.9383, 0.25]], "relaxed_in": "r²SCAN+rVV10", "starting_structure": "a calculated one from the Open Quantum Materials Database"}, "ground_state": {"method": "r²SCAN+rVV10", "program": "our DFT code", "energy_above_hull_meV_per_atom": 0, "magnetic_order": "none"}, "notes_on_the_results": {"notes": ["VASP then ran HSE06 on four of the defect's structures and on the perfect cell, with the atoms held. Those are the states that were stable in r²SCAN or might become so, and the hybrid hasn't tested any other charge. The valence-band top is the perfect cell's highest level, moved by r²SCAN's step from its k-point to the true top, and the gap of 1.3 eV is HSE06's by our DFT code. These values leave out spin–orbit coupling, which narrows the ground state's gap by 0.14 eV.", "The study in r²SCAN has these doubts. A separate search, for the crystal's doping limits, found this defect lower, with a formation energy at the valence-band top of 3.19 eV at a charge of −2. So which charges are stable isn't settled, nor is any level or energy that this undercuts. Whether a charge more positive than −2 is stable isn't known, since that turns on an energy that this method can't give. The hybrid ran only on its structures, so a level beside a charge of −1, −2 and −3 isn't settled here either.", "As the Fermi level rises through the gap, the defect's charge seems to go from +1 to −3. (+1/−3) isn't settled: at a charge of −2, the search for a trapped hole found only one that has at most a quarter of its orbital on any one atom, and whose depth this method can't give. Such a carrier can still be a small polaron that one atom shares with its neighbours. By r²SCAN or r²SCAN+rVV10, with the self-interaction taken out, most that we examined had over two thirds of their orbital on seven atoms. Whatever that state's energy, the charges −1 and −3 cross 0.53 eV above the valence-band top and 0.74 eV below the conduction-band bottom. The charge of +1 may not be stable at all, since the state at a charge of −2 may lie lower.", "Counting from the valence-band top, the study from r²SCAN+rVV10's energies, in the same gap, has (+1/−1) unsettled at 0.17 eV; (−1/−3) unsettled at 0.73 eV. Not all of that study's levels are settled.", "At a charge of −3, its 2 nearest Se (at first 2.86 Å away) move by under 0.05 Å on average, and its 4 nearest Te (at first 3.06 Å away) move by under 0.05 Å on average. At a charge of +1, one Te atom nearby moves 2.5 Å, into the empty site, and then has 2 Se at 2.80 to 2.97 Å, 1 Cu at 2.88 Å and 2 Te at 2.97 to 3.09 Å.", "These further numbers aren't settled. By HSE06's own states, at +1, 0, −1 and −3, (+1/−3) lies 0.54 eV above the valence-band top.", "At a charge of +1 it has in effect become Te on Y's site beside a vacancy of Te. No barrier to that change was calculated, so a plain vacancy may persist, with other levels. Only the nearest neighbours are listed, so longer bonds may be left out."], "on_the_method": {"known_error": "This sort of defect wasn't checked systematically, but donors' levels deeper than 0.1 eV were 0.3 eV from measured ones on average, and anion vacancies' 0.5 eV."}}, "run_times": {"this_property": ["Our DFT code, r²SCAN single point, 2 runs (12 atoms): 13 s (48 k-points) and 18 s (120 k-points) on 4 vCPUs (AMD EPYC).", "Our DFT code, r²SCAN single point with band energies (12 atoms, 80 k-points, bands at 71 k-points): 13 s on 16 vCPUs (AMD EPYC).", "Our DFT code, r²SCAN single point with band energies (12 atoms, 80 k-points, bands at 15 k-points): 19 s on 4 vCPUs (AMD EPYC).", "Our DFT code, HSE06 single point with band energies (12 atoms, 60 k-points, bands at 2 k-points): 3.5 min on 16 vCPUs (Intel Xeon).", "Our DFT code, HSE06 single point (12 atoms, 60 k-points): 2.0 min on 16 vCPUs (Intel Xeon).", "Our DFT code, r²SCAN single point with band energies (12 atoms, 81 k-points, bands at 4 k-points): 17 s on 4 vCPUs (Intel Xeon).", "Our DFT code, r²SCAN DFPT Γ-point phonons, permittivity and Born charges with their ground state (12 atoms, 80 k-points, 240-point k-mesh for the density and further k-points of its own for the field's response): 2.9 min on 16 vCPUs (Intel Xeon).", "pydefect, finite-size charge corrections, 46 runs: 2 to 4 s each on 4 vCPUs (AMD EPYC), summing to 1.9 min.", "Its runs, timed or not, include those on the perfect crystal, and the semilocal search for the defect's structures."]}}